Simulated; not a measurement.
{"formula": "PbUO2(SeO3)2", "space_group": "Pmc2_1", "property": "doping limits", "method": {"name": "r²SCAN supercells of the charged native defects, at one k-point, corrected for their size, and set against HSE06's band edges", "program": "VASP 6.6.1, with our DFT code for the band edges and the permittivity, and pydefect 0.10.1 for the correction", "known_error": "Where two crystals' limits differed by 0.75 eV or more, the one with the lower value had reached the higher measured carrier density in 26 of 26 p-type pairs, mostly against three oxides, and 36 of 47 n-type ones, and in wide gaps the limits can be too hopeful by 0.7 eV or more."}, "notes": ["The limits are from vacancies of Pb, U, Se and O; the vacancy of a whole SeO₃ ion; interstitial Pb, U, Se and O; the antisites O on U, O on Pb, O on Se, U on O, U on Pb, U on Se, Pb on O, Se on O, Se on Pb, Pb on U, Pb on Se and Se on U. Of the sites of O, only three were calculated. Net charges are in brackets, with any spin. With its electrons paired, each is taken at its usual charges, or, if it has none, at growing charges of both signs, up to one that is too great for it, and beyond 4 only as far as its ions' full charges lead. Unpaired electrons are tried where one of those states has a level for them. A listed state needn't be the defect's stable one anywhere in the gap, and at a high charge may include carriers that the host traps beside it. No molecular ion was calculated as an interstitial. The supercell has 96 atoms, and its images lie 11.8 Å apart. There, at one mean-value k-point, away from Γ, VASP relaxed 205 defect structures with PBEsol, and then, with r²SCAN, each defect's best at each charge that it held. A relaxation stops, often at its first step in the second functional, once it is predicted to gain under 4 meV more in the first or 8 meV in the second, and that gain is counted. One that runs out of steps may have up to 50 meV left. The size correction (after Kumagai and Oba) uses a static permittivity of 8.1 to 18.6 by axis.", "A limit is the Fermi level at which the first of these native defects costs nothing, and says nothing of whether a dopant dissolves or is shallow.", "The remaining notes are on the crystal's structure and ground state.", "Where empty 5f levels set the gap, that in r²SCAN can be far narrower than a hybrid functional's, and we haven't tested it against measurement.", "With spin–orbit coupling a gap in r²SCAN is usually too narrow, so it needn't be nearer the real one than the gap without."], "caution": "The crystal's structure or ground state is in some doubt; see the notes after the results.", "values": {"host_band_gap_eV": 3.55, "p_type_limit_above_valence_band_eV": 1.2, "n_type_limit_below_conduction_band_eV": null, "growth_for_these_limits": "the best for each doping", "are_only_lower_bounds": true}, "structure": {"cell": {"a": 11.955, "b": 5.922, "c": 11.464}, "sites": [["Pb", "2a", 0, 0.0082, 0], ["Pb", "2b", 0.5, 0.4377, 0.2003], ["U", "4c", 0.2481, 0.5039, 0.4454], ["Se", "2a", 0, 0.3531, 0.2516], ["Se", "2b", 0.5, 0.1043, 0.9326], ["Se", "4c", 0.2677, 0.1391, 0.669], ["O", "2a", 0, 0.0893, 0.1995], ["O", "2b", 0.5, 0.1993, 0.7948], ["O", "4c", 0.1073, 0.3318, 0.3503], ["O", "4c", 0.1529, 0.3249, 0.0313], ["O", "4c", 0.1652, 0.1975, 0.5692], ["O", "4c", 0.2197, 0.2508, 0.7951], ["O", "4c", 0.3463, 0.3406, 0.3589], ["O", "4c", 0.3518, 0.3509, 0.6135], ["O", "4c", 0.3902, 0.245, 0.9969]], "relaxed_in": "r²SCAN", "starting_structure": "a measured one from the Crystallography Open Database"}, "ground_state": {"method": "r²SCAN", "program": "our DFT code", "energy_above_hull_meV_per_atom": 0, "magnetic_order": "none"}, "notes_on_the_results": {"notes": ["Aligned by the mean electrostatic potential, HSE06's valence-band top lies 0.44 eV below r²SCAN's, and its conduction-band bottom 0.94 eV above r²SCAN's, whose gap is 2.16 eV with the supercell's settings. These values leave out spin–orbit coupling, which narrows the ground state's gap by 0.19 eV. HSE06 can make a gap this wide too narrow, and both limits too hopeful. In our tests the limits were up to 0.7 eV too hopeful in main-group oxides and nitrides, and the gaps fell shortest in salts, while those of titanates and a tantalate were about right. The chemical potentials are bounded by the crystal's competing phases, calculated in our DFT code with r²SCAN at 0 K, and by O₂ at 1000 K and 1 bar, with free energies from CODATA and the NIST-JANAF tables. Any lower form of its own formula is ignored.", "p-type limit: 1.20 eV, counted from the valence-band top into the gap. With the Fermi level there, the O vacancy (2+) costs nothing. This is in the growth that favours p-type doping most, with chemical potentials, counted from the elements at 0 K, of −2.28 eV for Pb, −10.22 eV for U, 0.00 eV for Se and −1.10 eV for O, in equilibrium with O₂ gas at 1000 K and 1 bar, elemental Se and solid PbSeO₃ from the Materials Project.", "In that growth, with the Fermi level at the valence-band top, the formation energies, in the order in which the donors would pin it, are −2.40 eV for the O vacancy (2+), −3.04 eV for U on Pb (3+, spin 1/2), −1.95 eV for Se on Pb (2+), −1.88 eV for interstitial Pb (2+), −2.58 eV for interstitial Se (3+, spin 1/2), −3.23 eV for U on Pb (4+), −3.17 eV for interstitial Se (4+), −1.52 eV for Se on O (2+), −1.46 eV for the SeO₃ vacancy (2+), −2.85 eV for Pb on O (4+), −2.41 eV for interstitial Pb (4+), −2.38 eV for Se on Pb (4+), −2.29 eV for Se on O (4+), −2.50 eV for interstitial U (5+, spin 1/2), −1.42 eV for Pb on O (3+, spin 1/2), −0.93 eV for U on Se (2+), −2.78 eV for interstitial U (6+), −1.82 eV for Se on O (5+, spin 1/2), −0.78 eV for U on O (5+, spin 1/2), −0.82 eV for U on O (6+), 0.25 eV for Pb on O (2+), 0.97 eV for U on O (4+, spin 1), 0.61 eV for the SeO₃ vacancy (+, spin 1/2), 0.72 eV for U on Se (+, spin 1/2), 2.98 eV for U on O (2+, spin 1), 6.83 eV for O on U (4+), 5.48 eV for O on Se (2+), 6.14 eV for O on U (2+, spin 1), 6.11 eV for O on Se (+, spin 1/2) and 8.83 eV for O on U (+, spin 1/2). Where a defect costs more at a greater charge, by these energies it never takes that charge with the Fermi level in the gap. For interstitial Se (6+), a lower form of O on U (4+), O on U (3+), O on Pb (2+), O on Pb (4+), O on Se (4+), a lower form of U on O (4+, spin 1), U on O (8+), U on O (3+), U on O (7+), Se on O (6+), Se on O (7+) and a lower form of Se on Pb (4+) there is only a rough estimate from PBEsol, by which each would pin the Fermi level later. Around the O vacancy (2+), one Se atom nearby moves 1.2 Å away from the site, and then has 3 O at 1.67 to 1.91 Å.", "n-type limit: not settled, since a calculation gave no energy for the U vacancy (6−), which might pin first. The structures that did settle put it at 0.56 eV or more, counted from the conduction-band bottom into the gap. With the Fermi level at that value, the Pb vacancy (2−) and Pb on Se (2−) cost nothing. This is with chemical potentials, counted from the elements at 0 K, of −1.85 eV for Pb, −9.19 eV for U, 0.00 eV for Se and −1.28 eV for O, in equilibrium with elemental Se and solid U₃O₈.", "In that growth, with the Fermi level at the conduction-band bottom, the formation energies, in the order in which the acceptors would pin it, are −1.12 eV for the Pb vacancy (2−), −1.12 eV for Pb on Se (2−), −1.10 eV for interstitial O (2−), −1.46 eV for the Se vacancy (4−), 0.15 eV for Se on U (2−), 0.68 eV for the Se vacancy (3−, spin 1/2), 1.51 eV for O on U (6−), 1.45 eV for O on Se (4−), 0.82 eV for Pb on U (2−), 2.14 eV for O on Se (3−, spin 1/2), 0.79 eV for interstitial O (−, spin 1/2), 3.17 eV for O on U (4−), 1.97 eV for O on Pb (2−), 3.45 eV for O on U (3−, spin 1/2), 1.22 eV for Pb on Se (−, spin 1/2), 3.04 eV for O on Se (2−), 2.07 eV for the Pb vacancy (−, spin 1/2), 2.30 eV for Se on U (−, spin 1/2), 5.35 eV for O on U (2−), 3.20 eV for O on Pb (−, spin 1/2), 3.31 eV for Pb on U (−, spin 1/2), 4.25 eV for O on Se (−, spin 1/2) and 7.61 eV for O on U (−, spin 1/2). For a lower form of O on U (4−), a lower form of O on U (6−) and O on U (5−) there is only a rough estimate from PBEsol, by which each would pin the Fermi level later. Around the Pb vacancy (2−), its 7 nearest O (at first 2.39 to 2.91 Å away) move by up to 0.6 Å outwards and 0.1 Å inwards.", "Interstitial Pb (3+), O on Se (3+), Se on O (3+) and Se on Pb (3+) are left out, since each doesn't hold that charge here, and takes electrons from the valence band or from distant atoms. Se on Pb (+), O on Pb (4−), O on Pb (3−), O on Se (6−), O on Se (5−), U on O (2−), U on O (−), Pb on O (2−), Pb on O (−), Pb on U (4−), Pb on U (3−), Pb on Se (3−), Se on O (2−) and Se on O (−) are left out, since each doesn't hold that charge here, and gives electrons to the conduction band or to distant atoms. O on U (8−) is left out, since it gave no energy, so a limit may in truth lie deeper in the gap. Whether a defect holds a charge was tested only in PBEsol or r²SCAN, so a state that is left out might be held with the Fermi level between r²SCAN's band edge and HSE06's. One of the runs for each of U on O (3+), O on Pb (4−), O on Se (4−), O on Se (6−), U on O (2−) and Pb on O (2−) gave no usable energy, so a cheaper form may have been missed. A hole or an electron in a wide orbital that is made of a band's own states is taken to move with that band's edge from r²SCAN to HSE06. The formation energies above include that change, which is 0.44 eV for Se on O (5+, spin 1/2) and 0.44 eV for the Pb vacancy (−, spin 1/2).", "The remaining notes are on the crystal's structure and ground state.", "The ground state's band edges weren't searched for again with spin–orbit coupling, so its gap with that may be too wide."]}, "run_times": {"this_property": ["Our DFT code, r²SCAN single point (48 atoms, 12 k-points): 48 s on 4 vCPUs (AMD EPYC).", "Our DFT code, HSE06 single point (48 atoms, 8 k-points): 4.3 min on 32 vCPUs (AMD EPYC).", "Our DFT code, r²SCAN single point with band energies (48 atoms, 45 k-points, bands at 4 k-points): 28 s on 16 vCPUs (AMD EPYC).", "Our DFT code, r²SCAN DFPT Γ-point phonons, permittivity and Born charges with their ground state (48 atoms, 24 k-points, 96-point k-mesh for the field's response in a reduced basis): 5.6 h on 16 vCPUs (AMD EPYC).", "pydefect, finite-size charge corrections, 249 runs: 2 to 4 s each on 4 vCPUs, summing to 10 min.", "Its runs, timed or not, include those on the perfect crystal, and any on an element, but not those behind its hull of competing phases."]}}